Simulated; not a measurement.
{"formula": "BaZrO3", "space_group": "R-3", "property": "refractive index and optical absorption", "method": {"name": "r²SCAN by independent particles, moved to HSE06's gap, without excitons, local fields, phonons or spin–orbit coupling", "program": "dft", "known_error": "In our tests on 54 crystals with direct gaps over 1.2 eV, it missed the refractive index measured below the gap by 3% on average, while Abbe numbers were about a quarter too high, and absorption near the edge was often only half the measured."}, "notes": ["The remaining notes are on the crystal's structure and ground state.", "The gap in r²SCAN is typically 20 to 30% too narrow, by our tests."], "caution": "The crystal's structure or ground state is in some doubt; see the notes after the results.", "values": {"refractive_index_at_long_wavelengths": 1.95, "electronic_permittivity": 3.8, "refractive_index_at_589_nm": 1.98, "refractive_index_at_589_nm_by_polarisation": {"across c": 1.99, "along c": 1.97}, "birefringence_at_long_wavelengths": 0.024, "birefringence_at_589_nm": 0.025, "abbe_number": 40, "onset_of_direct_absorption_at_1_per_μm_eV": 6.06, "onset_above_band_gap_eV": 0.18, "onset_of_direct_absorption_at_10_per_μm_eV": 6.46, "direct_absorption_at_589_nm_per_μm": 0, "efficiency_of_an_ideal_solar_cell_0.5_μm_thick_by_direct_absorption_percent": 0.0}, "measured": ["Measured on BaZrO3 (Pm-3m): electronic permittivity 4."], "structure": {"cell": {"a": 5.767, "c": 17.067}, "sites": [["Ba", "6c", 0, 0, 0.1295], ["Zr", "6c", 0, 0, 0.3429], ["O", "18f", 0.0115, 0.4225, 0.929]], "relaxed_in": "r²SCAN", "starting_structure": "a calculated one from the Open Quantum Materials Database"}, "ground_state": {"method": "r²SCAN", "program": "dft", "energy_above_hull_meV_per_atom": 126, "magnetic_order": "none"}, "notes_on_the_results": {"notes": ["Every transition is moved up by 0.94 eV, which makes the least direct gap 5.97 eV, as in HSE06. The band gap in HSE06 is 5.88 eV, and without phonons nothing is absorbed between the two.", "The transition across r²SCAN's least direct gap, at Γ, is weak: its Kane energy 2|p|²/m is 0.55 eV, as a mean over polarisations (0.00 across c and 1.7 along c). The first transition at that point whose mean Kane energy is 1 eV or more lies 0.35 eV higher.", "The polarisations' onsets lie close together: their spread, from where one reaches 1 per μm to where all do, is 0.04 eV.", "Up to 13 eV, the mean ε₂, smoothed by 0.1 eV, has peaks of 6.0 at 7.3 eV, 6.0 at 9.4 eV and 5.0 at 11.3 eV.", "The onsets share the error of HSE06's gap. In our tests on crystals other than halides to which it gave 4 to 6 eV, HSE06 missed 14 measured band gaps by 0.4 eV on average, nearly always too narrow, and 28 edges of absorption by as much, either way.", "The remaining notes are on the crystal's structure and ground state.", "The crystal lies 126 meV per atom above another structure of this formula, one from the Materials Project in space group I4/mcm."]}, "run_times": {"this_property": ["HSE06 single point with band energies (10 atoms, 50 k-points, bands at 5 k-points): 13 s on 16 vCPUs (AMD EPYC).", "r²SCAN single point with independent-particle optics (10 atoms, 100 k-points, 94 bands, k·p interpolation between the k-points): 40 s on 4 vCPUs (AMD EPYC).", "r²SCAN single point with independent-particle optics (10 atoms, 100 k-points, 1 k-point for the optics, 41 empty bands): 11 s on 4 vCPUs (AMD EPYC).", "Together these used 6.9 vCPU-minutes."]}}